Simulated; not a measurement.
{"formula": "Rb3BrF2", "space_group": "Immm", "property": "orbital make-up of the electronic states", "method": {"name": "r²SCAN+rVV10, with Löwdin's projections of the states", "program": "our DFT code", "known_error": "In our tests on 61 crystals, our DFT code and VASP agreed within 0.05 eV on a centre and 1 point on a share nine times in ten, but another choice of orbitals often changes a share by 10 to 60% of itself, and typically moves a centre by 0.1 eV, or by 0.3 for an early metal's d and 0.7 for a metal's p."}, "notes": ["Our DFT code projects the states on free atoms' orbitals, made orthogonal by Löwdin's method, and our own script averages over energy, so counts and shares are approximate.", "A shell's centre is the mean energy of the middle 80% of its filled states, over all its element's atoms, and its marks are the means around their 10% and 90% points. Its count includes its share of the bonds, so a formally empty shell has one too.", "What a shell has below the lowest energy that is counted, as in the 2s bands of N, O and F, is left out, so its count can be short.", "Energies are from the valence-band top, and states are counted down to −12 eV, or −17 for Rb 4p. A shell may have gaps between its marks, so its centre is a mean and needn't be a level. Weight in a distant band can pull a mark far out, and the centre too.", "The shares of the highest filled and the lowest empty state are means over any states that are degenerate with them. Those within 0.3 eV can differ, since a flatter band nearby can outweigh that state.", "These states are calculated without spin–orbit coupling, which would split Br 4p and Rb 4p.", "The remaining notes are on the crystal's structure and ground state.", "The gap of a halide in r²SCAN+rVV10 is typically 25 to 35% too narrow, by our tests."], "caution": "Some of these results are doubtful; see the notes after them.", "structure": {"cell": {"a": 4.427, "b": 5.507, "c": 14.106}, "sites": [["Rb", "2a", 0, 0, 0], ["Rb", "4j", 0.5, 0, 0.3007], ["Br", "2c", 0.5, 0.5, 0], ["F", "4i", 0, 0, 0.1898]], "relaxed_in": "r²SCAN+rVV10", "starting_structure": "a calculated one from the Alexandria database"}, "values": {"filled_shells": {"Rb 4p": {"electrons_per_atom": 6.0, "centre_eV": -8.25, "lower_mark_eV": -8.6, "upper_mark_eV": -7.9}, "Br 4p": {"electrons_per_atom": 5.8, "centre_eV": -0.4, "lower_mark_eV": -0.7, "upper_mark_eV": -0.2}, "F 2p": {"electrons_per_atom": 5.9, "centre_eV": -0.98, "lower_mark_eV": -1.2, "upper_mark_eV": -0.7}}, "shares_within_0.3_eV_of_the_valence_band_top_percent": {"Br 4p": 95, "F 2p": 3, "the rest": 2}, "shares_within_0.3_eV_of_the_conduction_band_bottom_percent": {"Br 4p": 1, "the rest": 99}, "shares_of_the_highest_filled_state_percent": {"Br 4p": 97, "F 2p": 2, "the rest": 1}, "shares_of_the_lowest_empty_state_percent": {"the rest": 100}}, "ground_state": {"method": "r²SCAN+rVV10", "program": "our DFT code", "energy_above_hull_meV_per_atom": 27, "magnetic_order": "none"}, "notes_on_the_results": {"notes": ["The highest energy at which Rb 4p holds most of the states is −7.80 eV, and the next band begins 6.40 eV above that.", "The rest of the states lies in shells that aren't named, such as most elements' outer s, or in no orbital, as between the atoms. At the conduction-band bottom it is so large that the named shells are a poor description. Most metals' empty p shells aren't projected on, so their neighbours' counts and shares take in part of that weight."]}, "run_times": {"this_property": ["Our DFT code, r²SCAN+rVV10 single point with density of states (6 atoms, 6×6×6 k-mesh, 13×13×13 k-mesh for the density of states): 21 s on 16 vCPUs (Intel Xeon)."]}}